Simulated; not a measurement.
{"formula": "NaSc(SO4)2", "space_group": "C2/m", "property": "elastic stiffness", "method": {"name": "r²SCAN, from the stresses under strains of about 1% with the atoms relaxed, at 0 K", "program": "dft", "known_error": "In our tests of r²SCAN on semiconductors and insulators without moments, the bulk modulus was typically 6% from the measured one (167 crystals), and the shear modulus 4%, mostly too high (57)."}, "notes": ["The constants are the independent ones, in Voigt's notation, with x along a and y in the plane of a and b.", "The first three moduli are a polycrystal's, as Hill's means of Reuss's and Voigt's bounds, and they give the sound speeds and the Debye temperature. The hydrostatic bulk modulus is a single crystal's, in the limit of zero pressure. The minimum conductivity is Cahill's estimate of what vibrations alone would carry in the same solid fully disordered, at high temperature, and isn't the crystal's.", "An elastically stable crystal can still have unstable vibrations.", "The remaining notes are on the crystal's structure and ground state.", "The gap in r²SCAN is typically 20 to 30% too narrow, by our tests."], "caution": "Some of these results are doubtful; see the notes after them.", "structure": {"cell": {"a": 8.259, "b": 5.307, "c": 7.164, "beta": 90.07}, "sites": [["Na", "2a", 0, 0, 0], ["Sc", "2c", 0, 0, 0.5], ["S", "4i", 0.3555, 0, 0.2679], ["O", "4i", 0.2399, 0, 0.4262], ["O", "4i", 0.2771, 0, 0.0885], ["O", "8j", 0.0392, 0.2722, 0.7107]], "relaxed_in": "r²SCAN", "starting_structure": "a calculated one, made by putting other elements into a structure from the Materials Project or the Crystallography Open Database and relaxing it with the learned potential PET-OMat"}, "values": {"bulk_modulus_GPa": 35.9, "shear_modulus_GPa": 27.1, "young_modulus_GPa": 64.9, "poisson_ratio": 0.2, "elastically_stable": true, "elastic_constants_GPa": {"C11": 74.0, "C12": 31.0, "C13": 10.9, "C22": 148, "C23": 24.6, "C33": 41.0, "C44": 31.2, "C55": 21.5, "C66": 31.6, "C15": 9.9, "C25": 12.4, "C35": 7.3, "C46": 11.7}, "density_g_per_cm3": 2.75, "hydrostatic_bulk_modulus_GPa": 27.9, "bulk_modulus_bounds_GPa": [27.9, 44.0], "shear_modulus_bounds_GPa": [24.2, 29.9], "universal_anisotropy_index": 1.8, "bulk_over_shear_modulus": 1.33, "young_moduli_along_x_y_z_GPa": [64.5, 123, 35.3], "linear_compressibilities_along_x_y_z_per_TPa": [11.3, 1.77, 22.8], "longitudinal_sound_speed_km_per_s": 5.12, "transverse_sound_speed_km_per_s": 3.14, "mean_sound_speed_km_per_s": 3.46, "debye_temperature_K": 438, "minimum_lattice_thermal_conductivity_W_per_m_K": 1.1}, "ground_state": {"method": "r²SCAN", "program": "dft", "energy_above_hull_meV_per_atom": 1, "magnetic_order": "none"}, "notes_on_the_results": {"notes": ["The crystal is so anisotropic that its polycrystal's bulk modulus, and what follows from that, is only a rough guide."]}, "run_times": {"this_property": ["r²SCAN relaxation in a fixed cell for the elastic constants, 9 runs (12 atoms, 120 k-points): from 6 s (1 step) to 21 s (6 steps) on 16 vCPUs (Intel Xeon), summing to 2.1 min."]}}